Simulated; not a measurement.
{"formula": "Ca5Mg4", "space_group": "C2/m", "property": "optical response and colour of a metal", "method": {"name": "r²SCAN", "program": "dft", "known_error": "In our tests on 21 metals, its reflectance near 633 nm missed the measured one by 4 percentage points in the median, but by 19 to 28 in copper, TiN and AuAl₂, and in an earlier test by 38 in VN."}, "notes": ["The spectrum is that of independent particles, without local fields or spin–orbit coupling. The free electrons' damping isn't calculated, but taken as 0.1 eV. The transitions between bands are smeared by 0.1 eV, and their lifetimes, which would smooth peaks and dips, are left out.", "A reflectance is a flat surface's at normal incidence, and the colour is that of its mirror reflection in daylight. They and ε are means over polarisations. The film is free-standing and has that mean ε, and the sunlight is AM1.5G. The sphere is far smaller than the wavelength, and a value for a range is a mean over photon energy.", "The lowest plasmon is taken as the first energy at which ε₁ rises through zero with an ε₂ under 2, or under 5 if that zero is sharp. The strongest peak of energy loss can lie far higher. Over 8 eV ε₁ often grazes zero, so the plasmon can be many eV wide, and another zero could have counted. Its energy hasn't been tested against measurement."], "structure": {"cell": {"a": 12.21, "b": 5.747, "c": 10.281, "beta": 124.89}, "sites": [["Ca", "2a", 0, 0, 0], ["Ca", "4i", 0.1261, 0, 0.4433], ["Ca", "4i", 0.2442, 0, 0.8768], ["Mg", "4i", 0.3554, 0, 0.3477], ["Mg", "4i", 0.464, 0, 0.7687]], "relaxed_in": "r²SCAN", "starting_structure": "a calculated one from the Alexandria database"}, "values": {"unscreened_plasma_energy_of_free_electrons_eV": 4.07, "least_unscreened_plasma_energy_over_polarisations_eV": 3.73, "polarisation_of_plasmon_and_onset": "in the direction in which the crystal conducts best", "lowest_plasmon_eV": 9.43, "interband_onset_eV": null, "reflectance_percent": {"450 nm": 64, "550 nm": 70, "633 nm": 73, "650 nm": 74}, "permittivity_at_633_nm": {"ε1": -9.5, "ε2": 6.3}, "interband_ε2": {"0.5 eV": 84, "0.75 eV": 40, "1 eV": 23, "1.25 eV": 15, "1.5 eV": 9.0, "2 eV": 6.0, "3 eV": 3.4, "5 eV": 2.8}, "plasmonic_quality_−ε1/ε2_at_633_nm": 1.5, "colour_CIELAB": {"L*": 87, "a*": 0, "b*": 5, "C*": 5}, "sunlight_absorbed_by_an_opaque_piece_percent": 24, "daylight_through_a_10_nm_film_percent": 50, "width_of_hyperbolic_range_eV": 0.0, "absorption_of_a_small_sphere_in_water_um2_per_um3": {"400 to 700 nm": 46, "700 to 1350 nm": 4.2}, "mean_interband_ε2_from_800_to_2500_nm": 29}, "ground_state": {"method": "r²SCAN", "program": "dft", "energy_above_hull_meV_per_atom": 47, "magnetic_order": "none"}, "notes_on_the_results": {"notes": ["The free electrons' plasma energy is 4.07 eV (4.5 at 15° from a, 3.9 along b and 3.7 at 50° from c). The plasmon is given for light polarised in the direction in which the crystal conducts best. With the transitions between bands, the lowest plasmon lies at 9.43 eV, where that polarisation's ε₁ rises through zero and ε₂, with the free electrons' part, is 0.15.", "For light polarised in the direction in which the crystal conducts best, the ε₂ of the transitions between bands is already over 1 at 0.3 eV, the lowest energy that is looked at, so no onset is given. A clear window, in which it stays under 1 just above the plasmon, is looked for only where the plasmon lies under 5 eV.", "At 633 nm, by axis, ε is −11 + 4.1i at 23° from a, −11 + 6.9i at 58° from c and −6.9 + 7.8i along b. Depending on the polarisation, the reflectance runs from 62 to 83%, a contrast of 21 points.", "Between 0.5 and 5 eV, a small sphere of it in water absorbs with its most prominent peak at 4.24 eV, where its cross-section for each volume is 120 μm² per μm³ and ε is −2.0 + 2.6i for the polarisation that absorbs most. The sphere's plasmon needs ε₁ near −3.5 and a small ε₂."]}, "run_times": {"this_property": ["r²SCAN single point with independent-particle optics (9 atoms, 240 k-points, 151 bands, k·p interpolation between the k-points): 55 s on 16 vCPUs (AMD EPYC)."]}}